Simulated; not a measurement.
{"formula": "Rb3Mo2Cl9", "space_group": "P6_3/mmc", "property": "magnetic ordering temperature, exchange couplings and magnons", "method": {"name": "r²SCAN+U+rVV10 (U = 2.7 eV on Mo) fit to collinear orders' energies, with a classical Monte Carlo", "program": "The DFT code and UppASD 6.0.2", "known_error": "On oxides and fluorides with a U it was mostly too low, and came within a quarter of the measured ordering temperature for 7 of 9 in our first test but only 1 of 11 in a second, where it gave 0.1 to 2 times the measured one, and it was far too high for a ferromagnetic iodide."}, "notes": ["The couplings are from the energies of collinear orders, with the relaxed crystal held. 8 runs were made, in cells of up to 56 atoms. The k-meshes have 8 to 32 points.", "The Curie–Weiss temperature is much rougher than an ordering temperature, and can have the wrong sign where couplings compete.", "A coupling's neighbours are the number of such pairs that an atom of its first site has, on average.", "With the same couplings, quantum spins S would have mean-field and Curie–Weiss temperatures (S + 1)/S times as large as these classical ones.", "With a U the couplings and magnons may still be too strong. Classical spins order too low, which can hide that in the temperature.", "The remaining notes are on the crystal's structure and ground state.", "r²SCAN+U+rVV10 can choose the wrong magnetic order, or give one to a crystal that really has none."], "caution": "Some of these results are doubtful; see the notes after them.", "structure": {"cell": {"a": 7.033, "c": 17.808}, "sites": [["Rb", "2b", 0, 0, 0.25], ["Rb", "4f", "1/3", "2/3", 0.0692], ["Mo", "4f", "1/3", "2/3", 0.6617], ["Cl", "6h", 0.5024, 1.0048, 0.25], ["Cl", "12k", 0.1689, 0.3378, 0.5875]], "relaxed_in": "r²SCAN+U+rVV10 (U = 2.7 eV on Mo)", "starting_structure": "a measured one from the Crystallography Open Database"}, "values": {"neel_temperature_K": null, "mean_field_temperature_K": null, "curie_weiss_temperature_K": -366, "model_keeps_the_order": true, "magnon_bandwidth_meV": null, "mean_spins_with_what_they_induce_μB": {"Mo": 3.0}, "chief_couplings": [{"pair": "Mo–Mo", "distance_Å": 3.14, "neighbours": 1, "spins": "opposed", "J_meV": -90.1}, {"pair": "Mo–Mo", "distance_Å": 7.04, "neighbours": 9, "spins": "67% opposed", "J_meV": -0.5}]}, "ground_state": {"method": "r²SCAN+U+rVV10", "program": "dft", "energy_above_hull_meV_per_atom": 0, "magnetic_order": "antiferromagnetic"}, "notes_on_the_results": {"notes": ["They are fitted to E = −Σ J e·e over pairs of unit vectors, so a positive J favours parallel spins. There are 3 couplings, out to 7.0 Å, which take in those of longer bonds. The fit misses the energies by 0.09 meV per spin, where those energies span 93 meV per spin.", "All of one atom's couplings add up to: Mo +91.6 meV. In such a sum each counts as positive where it favours this order. In the model, parallel spins lie 93 meV per spin above this order, with the structure held.", "This order isn't quite stable in the model, but cooling it in UppASD finds nothing that is lower by a thousandth of its energy.", "In a classical Monte Carlo (UppASD) it is disordered even at a twenty-fifth of the 355 K of mean field, so no ordering temperature or magnons are given. Its couplings of over a twentieth of the strongest join the spins only into small groups.", "The remaining notes are on the crystal's structure and ground state.", "The gap in r²SCAN+U+rVV10 may be too narrow, but a U on Mo or W can also open a gap in a crystal that is really a metal.", "A U works against bonds between atoms of Mo or W, and favours moments in their place: in our tests with r²SCAN, it removed the pairs of MoO₂'s measured structure, and took the real La₂Mo₂O₇ from 9 to 67 meV per atom above the hull. Here such atoms have moments and lie near enough to bond, so those moments, the structure and any gap may be false, and the crystal may seem more stable than it is."]}, "run_times": {"this_property": ["r²SCAN+U+rVV10 single point, 8 runs (spin-polarised): from 13 s (28 atoms, 32 k-points) to 36 s (56 atoms, 8 k-points) on 16 vCPUs (AMD EPYC), summing to 3.4 min.", "UppASD, classical Heisenberg Monte Carlo temperature scan with the model's ground state and spin waves (8 spins and 40 couplings per cell, supercells of some thousands of spins): 11 s on 16 vCPUs (Intel Xeon).", "Together these used 57 vCPU-minutes."]}}